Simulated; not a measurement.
{"formula": "KBa4Sb3O", "space_group": "I4/mcm", "property": "dielectric response", "method": {"name": "r²SCAN perturbation theory for the field, and r²SCAN+rVV10 finite displacements for the vibrations, at 0 K", "program": "dft", "known_error": "In our tests against measurements, in r²SCAN, electronic permittivities of main-group and closed-shell compounds were typically 4% too high (65 crystals), and static ones under 20 were 4% off (85, mostly measured at room temperature)."}, "notes": ["In our tests on crystals that have gaps under 1.5 eV and no Pb or Bi, the electronic permittivity was up to 40% off.", "The indices and the reflectance, at normal incidence, hold well below the gap and above the vibrations, and the polarisability is by Clausius and Mossotti's relation. A single permittivity is a mean over directions, and the single index and the reflectance follow from the mean electronic permittivity. The principal indices are listed lowest first, and the birefringence is their spread.", "Tensors have x along a and y in the plane of a and b, and a Born tensor is that of the atom at its site's listed position, with a row for each direction of the field. An element's sites are numbered in the structure's order.", "The listed frequencies are harmonic, at Γ and transverse, with each degenerate set given once. Stability away from Γ wasn't calculated.", "The values leave out spin–orbit coupling.", "The remaining notes are on the crystal's structure and ground state.", "The gap in r²SCAN+rVV10 is typically 20 to 30% too narrow, by our tests."], "caution": "Some of these results are doubtful; see the notes after them.", "values": {"static_permittivity": 14.7, "electronic_permittivity": 6.95, "ionic_permittivity": 7.77, "refractive_index": 2.64, "principal_refractive_indices": [2.617, 2.646, 2.646], "birefringence": 0.029, "reflectance_below_the_gap": 0.202, "electronic_polarisability_Å3_per_formula_unit": 51.3, "static_permittivity_tensor": [[13.6, 0, 0], [0, 13.6, 0], [0, 0, 17.0]], "electronic_permittivity_tensor": [[7.0, 0, 0], [0, 7.0, 0], [0, 0, 6.85]], "born_charges_e": [{"site": "K", "mean": 1.07, "tensor": [[1.05, -0.26, 0], [0.26, 1.05, 0], [0, 0, 1.12]]}, {"site": "Ba", "mean": 2.42, "tensor": [[2.33, 0.39, -0.3], [0.39, 2.33, -0.3], [-0.12, -0.12, 2.6]]}, {"site": "Sb1", "mean": -3.05, "tensor": [[-3.19, 0, 0], [0, -3.19, 0], [0, 0, -2.78]]}, {"site": "Sb2", "mean": -2.22, "tensor": [[-2.12, 0.08, 0], [0.08, -2.12, 0], [0, 0, -2.43]]}, {"site": "O", "mean": -3.25, "tensor": [[-2.94, 0, 0], [0, -2.94, 0], [0, 0, -3.88]]}], "infrared_active_frequencies_cm-1": [53, 56, 66, 80, 84, 85, 90, 102, 109, 135, 141, 267, 287], "permittivity_that_each_adds": [0.0, 1.68, 1.09, 0.0, 0.03, 0.62, 0.34, 1.23, 1.07, 0.04, 0.23, 0.85, 0.6], "other_optical_frequencies_cm-1": [50, 54, 56, 57, 60, 64, 67, 70, 73, 83, 86, 92, 95, 103, 108, 110, 111, 121, 131, 136, 163, 164, 272, 295], "highest_polar_longitudinal_frequency_cm-1": 326}, "structure": {"cell": {"a": 8.839, "c": 16.552}, "sites": [["K", "4c", 0, 0, 0], ["Ba", "16l", 0.159, 0.659, 0.1546], ["Sb", "4a", 0, 0, 0.25], ["Sb", "8h", 0.3843, 0.8843, 0], ["O", "4b", 0, 0.5, 0.25]], "relaxed_in": "r²SCAN+rVV10", "starting_structure": "a calculated one from the Materials Project"}, "ground_state": {"method": "r²SCAN+rVV10", "program": "dft", "energy_above_hull_meV_per_atom": 0, "magnetic_order": "none"}, "notes_on_the_results": {"notes": ["The least direct gap is only 1.33 eV in r²SCAN+rVV10, whose gaps are usually too narrow, so the electronic permittivity and the figures that grow with it may be too large. In our tests r²SCAN's ε∞ was 7% above measurement in GaAs, but 29% in Cu₂O, whose band edge has d states.", "Of the 7.77 that the ions add to the mean permittivity, 1.68 comes from the vibration at 56 cm⁻¹ (kinetic energy 57% K, 30% Sb and 13% Ba), 1.23 from that at 102 cm⁻¹ (58% Ba and 38% Sb) and 1.09 from that at 66 cm⁻¹ (68% Sb and 27% Ba). The polar vibrations' mean frequency, weighted by what each adds and taken over inverse squares, is 82 cm⁻¹.", "The lowest optical vibration's kinetic energy is 86% Ba, and the highest one's 98% O.", "The structure's symmetry forbids piezoelectricity."]}, "run_times": {"this_property": ["r²SCAN+rVV10 finite-difference Γ-point phonons with their ground state (18 atoms, 36 k-points): 1.8 min on 16 vCPUs (AMD EPYC).", "r²SCAN DFPT permittivity and Born charges with their ground state (18 atoms, 36 k-points, further k-points of its own for the field's response): 35 s on 16 vCPUs (AMD EPYC).", "Together these used 37 vCPU-minutes."]}}